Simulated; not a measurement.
{"material": "Al₀.₀₆₂₅Ga₀.₉₃₇₅As₀.₁₈₇₅P₀.₆₂₅Sb₀.₁₈₇₅/Ge₀.₈₇₅Sn₀.₁₂₅ on GaAs(110)", "family": "junctions between semiconductors of different families", "design": {"substrate": "GaAs", "face": "110", "first": "Al0.0625Ga0.9375As0.1875P0.625Sb0.1875", "second": "Ge0.875Sn0.125"}, "junction": "Al₀.₀₆₂₅Ga₀.₉₃₇₅As₀.₁₈₇₅P₀.₆₂₅Sb₀.₁₈₇₅/Ge₀.₈₇₅Sn₀.₁₂₅ on GaAs(110)", "substrate": "GaAs", "face": "110", "method": "VASP. Each layer is strained to the substrate's lattice and relaxed in r²SCAN+rVV10. Its band edges are HSE06's, plus the shift that spin–orbit coupling gives the valence edge in r²SCAN. A superlattice of the two, relaxed in r²SCAN, lines them up. An alloy's conduction edge is the centre of its lowest unfolded valley. Its valence edge comes from the centre of its cell's three top levels, split again by the standard three-band formula, with its parents' calculated splitting under this strain and the cell's own strength of spin–orbit coupling.", "check_against_measurements": {"summary": "Against 14 measured junctions between families, the barrier for holes missed by 0.38 eV on average and by up to 0.75. Ten have germanium or its tin alloy as one side, six of them from one laboratory, and all ten steps came out too large in size. Only two join a III–V to a II–VI, and both came out about 0.2 eV too small. The other two, with silicon and copper chloride, came out 0.6 eV too small, and silicon-rich layers were left out of these rules after that was seen. Ten were measured on (001), where the offset depends on the interface's make-up, and all were calculated on (110). Barriers for electrons missed by 0.34 on average, their changes were no better than predicting none, and the gaps weren't scored.", "properties": {"barrier for holes": {"bar": "missed, with values 0.38 eV off on average against a bar of 0.34, though its error in a change is 0.17 where predicting no change has 0.49", "least_change_taken_as_resolved": "0.65 eV"}}, "failed": {"barrier for electrons": "an error in a change of 0.34 eV, against a bar of 0.17 and 0.33 for predicting no change"}}, "limits": "The atoms are at rest and the interfaces abrupt. Each layer is taken as coherent and uniform, whether or not it could be grown so. This method's gaps are mostly too small, by up to about 0.3 eV in cubic III–V compounds, 0.5 in cubic II–VI ones and 0.9 in ZnO, so it can close a narrow gap that is really open. Real interfaces between families mix and dope each other, which is left out. Against the centre of the top levels in cells of 256 atoms, in r²SCAN without spin–orbit coupling, an alloy's valence edge was mostly within 0.04 eV, but up to 0.12 too low in alloys of very unlike anions, whose highest, partly localised level lay up to 0.18 above it. The small cell also mixes the valleys, so the conduction edge can lie 0.3 eV above the cell's lowest level, and is then uncertain by about 0.1.", "definition": "A barrier is the step in energy that a carrier meets in passing from the first layer into the second, as the mean of the superlattice's two interfaces. For electrons it is the second layer's conduction edge less the first's, and for holes the first layer's valence edge less the second's.", "barriers_eV": {"HSE06": {"electrons": -0.46, "holes": -0.834}, "HSE06 with spin–orbit coupling": {"electrons": -0.46, "holes": -0.862}}, "alignment_as_calculated": "of type I, with both carriers in the second layer, though its smaller barrier is near enough to zero for the method's error to change the type", "first_layer": {"material": "Al0.0625Ga0.9375As0.1875P0.625Sb0.1875", "cell": "one special quasirandom structure of 32 atoms", "unstrained_a_by_Vegards_law_A": 5.604, "mean_strain_in_plane_percent": 0.84, "strain_along_growth_axis_percent": -0.54, "mean_tensile_stress_in_plane_GPa": 1.5, "mean_bond_lengths_A": {"Al–As": 2.446, "Al–P": 2.361, "Al–Sb": 2.622, "Ga–As": 2.465, "Ga–P": 2.388, "Ga–Sb": 2.585}, "band_gap_eV": {"HSE06": 1.665, "HSE06 with spin–orbit coupling": 1.589}, "HSE06_valleys_above_conduction_edge_eV": {"L": [0.01, 0.0, 0.16, 0.16], "Γ": [0.06], "Δ": [0.11, 0.12, 0.07], "X": [0.18, 0.19, 0.08]}, "splitting_of_top_two_valence_bands_from_its_parents_under_this_strain_eV": 0.065, "small_cells_own_highest_level_above_the_valence_edge_eV": 0.257, "structure_before_relaxing": {"cell_A": [[7.992, 0.0, 0.0], [0.0, 11.302, 0.0], [0.0, 0.0, 7.886]], "symbols": ["Al", "P", "Ga", "P", "Ga", "As", "Ga", "P", "Ga", "P", "Ga", "P", "Ga", "As", "Ga", "P", "Ga", "P", "Ga", "As", "Ga", "P", "Ga", "Sb", "Ga", "P", "Ga", "Sb", "Ga", "P", "Ga", "Sb"], "positions_A": [[0.0, 0.0, 0.986], [0.0, 1.413, 2.957], [1.998, 2.826, 2.957], [1.998, 4.238, 0.986], [0.0, 0.0, 4.929], [0.0, 1.413, 6.9], [1.998, 2.826, 6.9], [1.998, 4.238, 4.929], [0.0, 5.651, 0.986], [0.0, 7.064, 2.957], [1.998, 8.476, 2.957], [1.998, 9.889, 0.986], [0.0, 5.651, 4.929], [0.0, 7.064, 6.9], [1.998, 8.476, 6.9], [1.998, 9.889, 4.929], [3.996, 0.0, 0.986], [3.996, 1.413, 2.957], [5.994, 2.826, 2.957], [5.994, 4.238, 0.986], [3.996, 0.0, 4.929], [3.996, 1.413, 6.9], [5.994, 2.826, 6.9], [5.994, 4.238, 4.929], [3.996, 5.651, 0.986], [3.996, 7.064, 2.957], [5.994, 8.476, 2.957], [5.994, 9.889, 0.986], [3.996, 5.651, 4.929], [3.996, 7.064, 6.9], [5.994, 8.476, 6.9], [5.994, 9.889, 4.929]]}, "structure_after_relaxing": {"cell_A": [[7.992, 0.0, 0.0], [0.0, 11.302, 0.0], [0.0, 0.0, 7.883]], "symbols": ["Al", "P", "Ga", "P", "Ga", "As", "Ga", "P", "Ga", "P", "Ga", "P", "Ga", "As", "Ga", "P", "Ga", "P", "Ga", "As", "Ga", "P", "Ga", "Sb", "Ga", "P", "Ga", "Sb", "Ga", "P", "Ga", "Sb"], "positions_A": [[0.172, 0.049, 1.032], [0.08, 1.449, 2.945], [2.013, 2.88, 2.954], [2.011, 4.241, 0.999], [0.14, 0.055, 4.881], [0.073, 1.446, 6.909], [2.04, 2.925, 6.898], [2.018, 4.247, 4.912], [0.073, 5.61, 1.027], [0.077, 7.041, 2.94], [2.01, 8.506, 2.943], [2.013, 9.892, 0.999], [0.158, 5.683, 4.882], [0.072, 7.047, 6.911], [2.038, 8.556, 6.908], [2.016, 9.905, 4.91], [3.841, 0.078, 0.994], [3.924, 1.444, 2.939], [5.987, 2.673, 2.881], [5.978, 4.239, 1.003], [3.86, 0.103, 4.917], [3.914, 1.442, 6.914], [5.942, 2.712, 6.982], [5.979, 4.253, 4.918], [3.917, 5.655, 0.996], [3.921, 7.043, 2.943], [5.987, 8.226, 2.953], [5.983, 9.895, 0.999], [3.841, 5.732, 4.918], [3.908, 7.041, 6.911], [5.936, 8.27, 6.898], [5.98, 9.89, 4.91]]}}, "second_layer": {"material": "Ge0.875Sn0.125", "cell": "one special quasirandom structure of 32 atoms", "unstrained_a_by_Vegards_law_A": 5.761, "mean_strain_in_plane_percent": -1.91, "strain_along_growth_axis_percent": 1.18, "mean_tensile_stress_in_plane_GPa": -3.3, "mean_bond_lengths_A": {"Ge–Ge": 2.443, "Ge–Sn": 2.57, "Sn–Sn": 2.685}, "band_gap_eV": {"HSE06": 0.371, "HSE06 with spin–orbit coupling": 0.268}, "HSE06_valleys_above_conduction_edge_eV": {"L": [0.38, 0.35, 0.02, 0.0], "Γ": [0.11], "Δ": [0.5, 0.49, 0.23], "X": [0.64, 0.57, 0.28]}, "splitting_of_top_two_valence_bands_from_its_parents_under_this_strain_eV": 0.128, "small_cells_own_highest_level_above_the_valence_edge_eV": 0.014, "structure_before_relaxing": {"cell_A": [[7.992, 0.0, 0.0], [0.0, 11.302, 0.0], [0.0, 0.0, 8.242]], "symbols": ["Ge", "Ge", "Ge", "Ge", "Ge", "Ge", "Ge", "Sn", "Ge", "Ge", "Ge", "Ge", "Ge", "Sn", "Ge", "Sn", "Ge", "Ge", "Ge", "Ge", "Ge", "Ge", "Ge", "Ge", "Ge", "Ge", "Ge", "Ge", "Ge", "Ge", "Sn", "Ge"], "positions_A": [[0.0, 0.0, 1.03], [0.0, 1.413, 3.091], [1.998, 2.826, 3.091], [1.998, 4.238, 1.03], [0.0, 0.0, 5.151], [0.0, 1.413, 7.212], [1.998, 2.826, 7.212], [1.998, 4.238, 5.151], [0.0, 5.651, 1.03], [0.0, 7.064, 3.091], [1.998, 8.476, 3.091], [1.998, 9.889, 1.03], [0.0, 5.651, 5.151], [0.0, 7.064, 7.212], [1.998, 8.476, 7.212], [1.998, 9.889, 5.151], [3.996, 0.0, 1.03], [3.996, 1.413, 3.091], [5.994, 2.826, 3.091], [5.994, 4.238, 1.03], [3.996, 0.0, 5.151], [3.996, 1.413, 7.212], [5.994, 2.826, 7.212], [5.994, 4.238, 5.151], [3.996, 5.651, 1.03], [3.996, 7.064, 3.091], [5.994, 8.476, 3.091], [5.994, 9.889, 1.03], [3.996, 5.651, 5.151], [3.996, 7.064, 7.212], [5.994, 8.476, 7.212], [5.994, 9.889, 5.151]]}, "structure_after_relaxing": {"cell_A": [[7.992, 0.0, 0.0], [0.0, 11.302, 0.0], [0.0, 0.0, 8.243]], "symbols": ["Ge", "Ge", "Ge", "Ge", "Ge", "Ge", "Ge", "Sn", "Ge", "Ge", "Ge", "Ge", "Ge", "Sn", "Ge", "Sn", "Ge", "Ge", "Ge", "Ge", "Ge", "Ge", "Ge", "Ge", "Ge", "Ge", "Ge", "Ge", "Ge", "Ge", "Sn", "Ge"], "positions_A": [[0.002, 0.012, 1.051], [-0.015, 1.428, 3.063], [2.012, 2.745, 3.003], [2.015, 4.18, 1.064], [-0.061, 0.112, 5.135], [-0.033, 1.401, 7.244], [1.994, 2.762, 7.306], [2.008, 4.176, 5.127], [-0.007, 5.536, 1.132], [-0.033, 7.05, 3.048], [1.997, 8.409, 3.004], [2.018, 9.893, 1.053], [-0.081, 5.643, 5.033], [0.049, 6.961, 7.237], [2.09, 8.477, 7.314], [2.012, 9.88, 5.144], [4.003, 0.031, 1.064], [4.007, 1.421, 3.062], [5.972, 2.836, 3.077], [5.976, 4.194, 1.049], [4.056, 0.133, 5.123], [4.025, 1.405, 7.245], [5.992, 2.86, 7.229], [5.968, 4.214, 5.134], [4.003, 5.616, 1.048], [4.024, 7.053, 3.063], [5.99, 8.515, 3.069], [5.986, 9.973, 1.133], [4.058, 5.721, 5.143], [3.965, 6.983, 7.25], [5.924, 8.613, 7.213], [5.981, 9.993, 5.034]]}}, "superlattice_before_relaxing": {"cell_A": [[7.992, 0.0, 0.0], [0.0, 11.302, 0.0], [0.0, 0.0, 32.252]], "symbols": ["Al", "P", "Ga", "P", "Ga", "As", "Ga", "P", "Ga", "P", "Ga", "P", "Ga", "As", "Ga", "P", "Ga", "P", "Ga", "As", "Ga", "P", "Ga", "Sb", "Ga", "P", "Ga", "Sb", "Ga", "P", "Ga", "Sb", "Al", "P", "Ga", "P", "Ga", "As", "Ga", "P", "Ga", "P", "Ga", "P", "Ga", "As", "Ga", "P", "Ga", "P", "Ga", "As", "Ga", "P", "Ga", "Sb", "Ga", "P", "Ga", "Sb", "Ga", "P", "Ga", "Sb", "Ge", "Ge", "Ge", "Ge", "Ge", "Ge", "Ge", "Sn", "Ge", "Ge", "Ge", "Ge", "Ge", "Sn", "Ge", "Sn", "Ge", "Ge", "Ge", "Ge", "Ge", "Ge", "Ge", "Ge", "Ge", "Ge", "Ge", "Ge", "Ge", "Ge", "Sn", "Ge", "Ge", "Ge", "Ge", "Ge", "Ge", "Ge", "Ge", "Sn", "Ge", "Ge", "Ge", "Ge", "Ge", "Sn", "Ge", "Sn", "Ge", "Ge", "Ge", "Ge", "Ge", "Ge", "Ge", "Ge", "Ge", "Ge", "Ge", "Ge", "Ge", "Ge", "Sn", "Ge"], "positions_A": [[0.172, 0.049, 1.032], [0.08, 1.449, 2.945], [2.013, 2.88, 2.954], [2.011, 4.241, 0.999], [0.14, 0.055, 4.881], [0.073, 1.446, 6.909], [2.04, 2.925, 6.898], [2.018, 4.247, 4.912], [0.073, 5.61, 1.027], [0.077, 7.041, 2.94], [2.01, 8.506, 2.943], [2.013, 9.892, 0.999], [0.158, 5.683, 4.882], [0.072, 7.047, 6.911], [2.038, 8.556, 6.908], [2.016, 9.905, 4.91], [3.841, 0.078, 0.994], [3.924, 1.444, 2.939], [5.987, 2.673, 2.881], [5.978, 4.239, 1.003], [3.86, 0.103, 4.917], [3.914, 1.442, 6.914], [5.942, 2.712, 6.982], [5.979, 4.253, 4.918], [3.917, 5.655, 0.996], [3.921, 7.043, 2.943], [5.987, 8.226, 2.953], [5.983, 9.895, 0.999], [3.841, 5.732, 4.918], [3.908, 7.041, 6.911], [5.936, 8.27, 6.898], [5.98, 9.89, 4.91], [0.172, 0.049, 8.915], [0.08, 1.449, 10.827], [2.013, 2.88, 10.837], [2.011, 4.241, 8.881], [0.14, 0.055, 12.764], [0.073, 1.446, 14.792], [2.04, 2.925, 14.78], [2.018, 4.247, 12.795], [0.073, 5.61, 8.91], [0.077, 7.041, 10.823], [2.01, 8.506, 10.825], [2.013, 9.892, 8.882], [0.158, 5.683, 12.765], [0.072, 7.047, 14.794], [2.038, 8.556, 14.79], [2.016, 9.905, 12.793], [3.841, 0.078, 8.877], [3.924, 1.444, 10.822], [5.987, 2.673, 10.764], [5.978, 4.239, 8.886], [3.86, 0.103, 12.8], [3.914, 1.442, 14.797], [5.942, 2.712, 14.865], [5.979, 4.253, 12.801], [3.917, 5.655, 8.878], [3.921, 7.043, 10.826], [5.987, 8.226, 10.836], [5.983, 9.895, 8.882], [3.841, 5.732, 12.801], [3.908, 7.041, 14.794], [5.936, 8.27, 14.78], [5.98, 9.89, 12.793], [0.002, 0.012, 16.816], [7.977, 1.428, 18.828], [2.012, 2.745, 18.768], [2.015, 4.18, 16.829], [7.931, 0.112, 20.901], [7.959, 1.401, 23.01], [1.994, 2.762, 23.072], [2.008, 4.176, 20.893], [7.985, 5.536, 16.898], [7.959, 7.05, 18.814], [1.997, 8.409, 18.77], [2.018, 9.893, 16.818], [7.911, 5.643, 20.798], [0.049, 6.961, 23.003], [2.09, 8.477, 23.08], [2.012, 9.88, 20.91], [4.003, 0.031, 16.83], [4.007, 1.421, 18.828], [5.972, 2.836, 18.843], [5.976, 4.194, 16.815], [4.056, 0.133, 20.889], [4.025, 1.405, 23.01], [5.992, 2.86, 22.995], [5.968, 4.214, 20.9], [4.003, 5.616, 16.814], [4.024, 7.053, 18.828], [5.99, 8.515, 18.834], [5.986, 9.973, 16.899], [4.058, 5.721, 20.908], [3.965, 6.983, 23.015], [5.924, 8.613, 22.978], [5.981, 9.993, 20.799], [0.002, 0.012, 25.06], [7.977, 1.428, 27.072], [2.012, 2.745, 27.012], [2.015, 4.18, 25.072], [7.931, 0.112, 29.144], [7.959, 1.401, 31.253], [1.994, 2.762, 31.315], [2.008, 4.176, 29.136], [7.985, 5.536, 25.141], [7.959, 7.05, 27.057], [1.997, 8.409, 27.013], [2.018, 9.893, 25.062], [7.911, 5.643, 29.042], [0.049, 6.961, 31.246], [2.09, 8.477, 31.323], [2.012, 9.88, 29.153], [4.003, 0.031, 25.073], [4.007, 1.421, 27.071], [5.972, 2.836, 27.086], [5.976, 4.194, 25.058], [4.056, 0.133, 29.132], [4.025, 1.405, 31.254], [5.992, 2.86, 31.238], [5.968, 4.214, 29.143], [4.003, 5.616, 25.057], [4.024, 7.053, 27.072], [5.99, 8.515, 27.078], [5.986, 9.973, 25.142], [4.058, 5.721, 29.152], [3.965, 6.983, 31.259], [5.924, 8.613, 31.222], [5.981, 9.993, 29.043]]}, "superlattice_after_relaxing": {"cell_A": [[7.992, 0.0, 0.0], [0.0, 11.302, 0.0], [0.0, 0.0, 32.252]], "symbols": ["Al", "P", "Ga", "P", "Ga", "As", "Ga", "P", "Ga", "P", "Ga", "P", "Ga", "As", "Ga", "P", "Ga", "P", "Ga", "As", "Ga", "P", "Ga", "Sb", "Ga", "P", "Ga", "Sb", "Ga", "P", "Ga", "Sb", "Al", "P", "Ga", "P", "Ga", "As", "Ga", "P", "Ga", "P", "Ga", "P", "Ga", "As", "Ga", "P", "Ga", "P", "Ga", "As", "Ga", "P", "Ga", "Sb", "Ga", "P", "Ga", "Sb", "Ga", "P", "Ga", "Sb", "Ge", "Ge", "Ge", "Ge", "Ge", "Ge", "Ge", "Sn", "Ge", "Ge", "Ge", "Ge", "Ge", "Sn", "Ge", "Sn", "Ge", "Ge", "Ge", "Ge", "Ge", "Ge", "Ge", "Ge", "Ge", "Ge", "Ge", "Ge", "Ge", "Ge", "Sn", "Ge", "Ge", "Ge", "Ge", "Ge", "Ge", "Ge", "Ge", "Sn", "Ge", "Ge", "Ge", "Ge", "Ge", "Sn", "Ge", "Sn", "Ge", "Ge", "Ge", "Ge", "Ge", "Ge", "Ge", "Ge", "Ge", "Ge", "Ge", "Ge", "Ge", "Ge", "Sn", "Ge"], "positions_A": [[0.182, 0.03, 1.037], [0.11, 1.354, 2.998], [2.029, 2.78, 3.032], [2.021, 4.113, 1.067], [0.149, -0.055, 4.917], [0.076, 1.353, 6.935], [2.048, 2.827, 6.925], [2.027, 4.173, 4.961], [0.072, 5.464, 1.137], [0.097, 6.934, 3.005], [2.018, 8.415, 2.974], [2.031, 9.846, 1.047], [0.164, 5.598, 4.949], [0.072, 6.961, 6.965], [2.045, 8.457, 6.937], [2.025, 9.801, 4.946], [3.853, 0.057, 1.045], [3.916, 1.346, 3.027], [5.992, 2.522, 2.883], [5.982, 4.13, 1.034], [3.871, -0.011, 4.973], [3.924, 1.347, 6.951], [5.946, 2.626, 6.979], [5.99, 4.161, 4.897], [3.932, 5.548, 1.024], [3.915, 6.935, 2.974], [5.996, 8.085, 2.956], [5.994, 9.922, 1.146], [3.855, 5.647, 4.962], [3.919, 6.952, 6.954], [5.94, 8.186, 6.94], [5.99, 9.774, 4.921], [0.177, -0.035, 8.945], [0.088, 1.368, 10.855], [2.019, 2.802, 10.847], [2.017, 4.154, 8.898], [0.144, -0.043, 12.781], [0.048, 1.371, 14.805], [2.048, 2.845, 14.797], [2.024, 4.157, 12.803], [0.076, 5.515, 8.945], [0.082, 6.948, 10.853], [2.014, 8.415, 10.828], [2.02, 9.808, 8.896], [0.154, 5.587, 12.789], [0.046, 7.036, 14.769], [2.045, 8.507, 14.787], [2.021, 9.815, 12.774], [3.851, -0.01, 8.913], [3.926, 1.366, 10.846], [5.992, 2.586, 10.782], [5.985, 4.144, 8.897], [3.867, 0.004, 12.801], [3.938, 1.356, 14.794], [5.935, 2.653, 14.942], [5.987, 4.152, 12.835], [3.927, 5.562, 8.915], [3.925, 6.952, 10.86], [5.993, 8.132, 10.891], [5.992, 9.808, 8.932], [3.861, 5.639, 12.838], [3.939, 7.022, 14.805], [5.936, 8.308, 14.941], [5.986, 9.806, 12.851], [-0.013, -0.014, 16.834], [7.947, 1.514, 18.78], [2.0, 2.829, 18.674], [2.004, 4.295, 16.745], [7.929, 0.224, 20.872], [7.958, 1.506, 22.985], [1.987, 2.874, 23.05], [2.002, 4.233, 20.833], [7.978, 5.665, 16.793], [7.932, 7.157, 18.752], [1.992, 8.49, 18.751], [2.003, 9.912, 16.768], [7.913, 5.719, 20.725], [0.053, 7.046, 22.935], [2.083, 8.58, 23.061], [2.004, 9.978, 20.883], [3.992, 0.028, 16.773], [4.024, 1.514, 18.736], [5.97, 2.975, 18.844], [5.971, 4.259, 16.777], [4.039, 0.249, 20.83], [4.013, 1.511, 22.968], [5.988, 2.957, 22.99], [5.963, 4.306, 20.91], [3.991, 5.711, 16.797], [4.031, 7.158, 18.812], [5.976, 8.647, 18.836], [5.972, 9.889, 16.763], [4.043, 5.797, 20.872], [3.952, 7.074, 22.974], [5.92, 8.696, 22.931], [5.971, 10.117, 20.787], [-0.008, 0.109, 25.024], [7.971, 1.522, 27.037], [2.009, 2.836, 26.992], [2.008, 4.289, 25.057], [7.94, 0.229, 29.12], [7.974, 1.451, 31.259], [1.989, 2.854, 31.295], [2.001, 4.285, 29.113], [7.977, 5.646, 25.101], [7.95, 7.161, 27.022], [1.994, 8.512, 27.009], [2.01, 9.993, 25.049], [7.915, 5.759, 29.012], [0.055, 6.954, 31.294], [2.076, 8.526, 31.334], [2.004, 9.973, 29.168], [3.997, 0.129, 25.028], [4.004, 1.51, 27.038], [5.967, 2.937, 27.072], [5.97, 4.295, 25.046], [4.038, 0.243, 29.118], [4.005, 1.465, 31.269], [5.997, 2.901, 31.164], [5.963, 4.33, 29.119], [3.998, 5.721, 25.027], [4.024, 7.16, 27.039], [5.984, 8.631, 27.025], [5.979, 10.066, 25.084], [4.04, 5.831, 29.117], [3.942, 6.991, 31.278], [5.92, 8.584, 31.036], [5.978, 10.116, 28.978]]}, "run_times": ["r²SCAN+rVV10 relaxation of a strained layer in VASP, 2 runs (32 atoms): 1,420 to 1,881 s each on 16 vCPUs (AMD EPYC, Intel Xeon).", "r²SCAN and HSE06 levels of a strained layer in VASP, 2 runs (32 atoms): 1,778 to 3,439 s each on 16 vCPUs (AMD EPYC, Intel Xeon).", "r²SCAN levels of a strained layer, without and with spin–orbit coupling, in VASP, 2 runs (32 atoms): 1,122 to 1,372 s each on 16 vCPUs (AMD EPYC).", "r²SCAN relaxation of the superlattice in VASP (128 atoms): 2,780 s on 60 vCPUs (Intel Xeon)."]}